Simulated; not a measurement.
{"formula": "Pb2ZrTiO6", "space_group": "Cm", "property": "relaxed structure and formation energy", "method": {"name": "r²SCAN", "program": "dft", "known_error": "On oxides and halides in our tests, it missed measured formation enthalpies by 0.07 eV per atom and volumes by 1% on average. Its competing phases and elements may have used any of our builds. Put on one zero, their energies agreed within 0.13 meV per atom in nine of ten, but about one magnetic run in fifty ended in another state."}, "notes": ["A learned potential took the relaxation's first steps, and DFT finished it. No distortion of lower symmetry was looked for, except any that an order of spins or orbitals brings, so the crystal may be unstable against one.", "The values with spin–orbit coupling rest on a further run, with no atom moved. All the others leave it out. In our tests on four compounds of Pb, formation energies lay 0.12 eV per atom below measured enthalpies on average without the coupling, and 0.03 below with it.", "The hull is built from a list of measured and predicted phases of these elements, in the same method. Most of those were relaxed by a learned potential and then loosely by DFT, which in a few left the potential's cell as it was.", "In our tests the cohesive energies of 22 transition metals missed by 0.4 eV per atom on average, and a compound carries its elements' errors in proportion.", "Without spin–orbit coupling, which lowers free atoms of Tl, Pb, Bi and Po, the cohesive energy is too high.", "A label such as Pb1 counts that element's sites, in the structure's order.", "The formation energy is relative to fcc Pb, ω-Zr (lower in r²SCAN than its usual form), ω-Ti (lower in r²SCAN than its usual form) and O₂ molecules.", "The relaxed crystal is itself among the listed phases, one from the Materials Project.", "In a wide-gap oxide of Ti, V, Nb, Ta, Mo or W, the gap in r²SCAN is typically 0 to 15% below the measured edge of absorption, by our tests.", "With spin–orbit coupling a gap in r²SCAN is usually too narrow, so it needn't be nearer the real one than the gap without."], "structure": {"cell": {"a": 5.962, "b": 5.804, "c": 7.983, "beta": 90.44}, "sites": [["Pb", "2a", 0, 0, 0], ["Pb", "2a", 0.001, 0, 0.5207], ["Zr", "2a", 0.4454, 0, 0.2727], ["Ti", "2a", 0.4693, 0, 0.7731], ["O", "2a", 0.3984, 0, 0.0136], ["O", "2a", 0.4001, 0, 0.5399], ["O", "4b", 0.1559, 0.2506, 0.7797], ["O", "4b", 0.1641, 0.2363, 0.2844]], "relaxed_in": "r²SCAN", "before_relaxation": {"source": "a calculated one from the Alexandria database", "space_group": "Cm", "cell": {"a": 6.088, "b": 5.878, "c": 8.024, "beta": 90.3}, "sites": [["Pb", "2a", 0, 0, 0], ["Pb", "2a", 0.0006, 0, 0.5197], ["Zr", "2a", 0.4416, 0, 0.2667], ["Ti", "2a", 0.4671, 0, 0.767], ["O", "2a", 0.3931, 0, 0.0051], ["O", "2a", 0.3938, 0, 0.532], ["O", "4b", 0.1491, 0.2518, 0.7701], ["O", "4b", 0.1579, 0.2361, 0.2723]]}}, "values": {"formation_energy_eV_per_atom": -2.615, "energy_above_hull_meV_per_atom": 29, "cohesive_energy_eV_per_atom": 5.92, "band_gap_eV": 3.21, "gap_is_direct": true, "least_direct_gap_eV": 3.21, "density_g_per_cm3": 7.81, "volume_Å3_per_atom": 13.81, "magnetic_order": "none", "formation_energy_with_spin_orbit_eV_per_atom": -2.552, "band_gap_with_spin_orbit_eV": 3.0, "least_direct_gap_with_spin_orbit_eV": 3.0, "dimensions_of_bonding": 3, "is_polar": true, "nearest_neighbours_Å": {"Ti–O": 1.83, "Zr–O": 2.01, "Pb–O": 2.38}, "neighbours": {"Pb1": "7 O (3 at 2.38 to 2.47 and 4 at 2.82 to 2.97 Å) [2 more O at 3.06 Å]", "Pb2": "7 O at 2.38 to 2.97 Å [2 more O at 3.14 Å]", "Zr": "6 O at 2.01 to 2.17 Å [ZrO₆ octahedron, angles 78 to 99°]", "Ti": "6 O (4 at 1.83 to 1.97 and 2 at 2.37 Å) [TiO₆ octahedron, uneven bonds, angles 76 to 105°]", "O1 and O2": "1 Ti at 1.90 to 1.97 Å, 1 Zr at 2.08 to 2.15 Å and 3 Pb (1 at 2.38 and 2 at 2.97 Å)", "O3": "2 Ti at 1.83 and 2.37 Å and 2 Pb at 2.47 and 2.69 Å", "O4": "2 Zr at 2.01 and 2.17 Å (168° apart) and 2 Pb at 2.53 and 2.82 Å"}, "shortest_distances_of_other_pairs_Å": {"Pb–Zr": 3.32, "Pb–Ti": 3.34, "Pb–Pb": 3.83, "Zr–Ti": 3.99}, "lowest_mixture_of_other_formulas": [{"formula": "PbTiO3", "space_group": "P4mm", "share_of_atoms": 0.5, "formation_energy_eV_per_atom": -2.544, "structure_is_from": "the Materials Project"}, {"formula": "ZrO2", "space_group": "P2_1/c", "share_of_atoms": 0.3, "formation_energy_eV_per_atom": -3.742, "structure_is_from": "the Materials Project"}, {"formula": "PbO", "space_group": "P4/nmm", "share_of_atoms": 0.2, "formation_energy_eV_per_atom": -1.248, "structure_is_from": "the Materials Project"}], "energy_above_that_mixture_meV_per_atom": 29}, "notes_on_the_results": {"notes": ["Through its 7 O, each Pb shares faces with 1 Zr and 1 Ti, edges with 2 Pb, 2 Zr and 2 Ti, and corners with 6 Pb. Through its 6 O, Zr shares faces with 2 Pb, edges with 4 Pb, and corners with 4 Zr (Zr–O–Zr 168°) and 2 Ti. Through its 6 O, Ti shares faces with 2 Pb, edges with 4 Pb, and corners with 2 Zr and 4 Ti (Ti–O–Ti 165°).", "Another structure of this formula, one from the Materials Project in space group P4mm, lies 8 meV per atom below the crystal. That structure has a formation energy of −2.623 eV per atom and 13.8 Å³ per atom, and is listed with 10 atoms in its primitive cell. On its own mesh of k-points, that structure's gap is 2.8 eV in r²SCAN.", "No moments survive from a start with parallel spins.", "The band gap is direct, at Γ."]}, "run_times": {"relaxation_and_ground_state": ["The learned potential PET-MAD, first guess at the structure, which DFT may not use (10 atoms): 17 s on 4 vCPUs (AMD EPYC).", "r²SCAN single point, 2 runs (10 atoms): 6 s (48 k-points) and 12 s (64 k-points, spin-polarised) on 4 vCPUs (AMD EPYC).", "r²SCAN relaxation (10 atoms, 64 k-points, 9 steps): 21 s on 4 vCPUs (AMD EPYC).", "r²SCAN relaxation (10 atoms, 300 k-points, 2 steps): 9 s on 16 vCPUs (AMD EPYC).", "r²SCAN single point with band energies, 2 runs (10 atoms, 64 k-points): 7 s (bands at 5 k-points) and 20 s (bands at 133 k-points) on 4 vCPUs (AMD EPYC).", "r²SCAN+SOC single point with band energies, 2 runs (10 atoms, 48 k-points): 11 s (bands at 9 k-points) and 14 s (with a search for the band edges over many further k-points) on 16 vCPUs.", "Together these used 15 vCPU-minutes."]}}